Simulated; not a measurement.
{"material": "amorphous SiO₂/largely crystalline HfO₂ with an oxide layer of 50% In and 50% Nb, at 10.9×10¹⁴ cations/cm²", "family": "thinner and thicker dipole layers between amorphous silica and largely crystalline hafnia", "design": {"dopant": "Nb", "codopant": "In", "share": 50, "cations": 12}, "added_cations_1e14_per_cm2": {"In": 5.44, "Nb": 5.44}, "method": "Learned potentials made this structure. NEP89 quenched the two films, and PET-MAD relaxed them, and then, with every mass set to 25 u, melted the middle of the stack at 5000 K, held it at 3200 K for 4.5 ps, cooled it to 1400 K in 9 ps and then to 100 K, and relaxed it. r²SCAN at 500 eV (PAW, Γ point, dipole correction) then relaxed it for up to 12 steps, towards 0.12 eV/Å. Atoms tagged 0 stayed where the potentials put them, and those tagged 2 moved as one body. The undoped stacks' and crystalline oxides' values were calculated beforehand in the DFT code, with the same PAW files. A threshold shift is the vacuum step of a blank, which is the same stack with a layer of HfO₂, less this stack's. The blank's layer has as many cations as this one. What HSE06 adds to the blank is taken from a blank with eight. No cell was tested for whether bonds still join the silica to the hafnia.", "check_against_measurements": "At this dose the method failed its check. With La, Al and Y, mean shifts from the blank were 0.37 V off, where predicting no shift gives 0.29, though the three came out in the measured order. From the stack with no layer, which wasn't the check's zero, they were 0.20 V off. The measured values were interpolated or scaled from other doses, and the other elements and quantities are unchecked at this one. No measured shift was compared for In. No measured shift was compared for Nb.", "limits": "There is no silicon channel, gate metal or fixed charge, and the layer was put at the interface by hand. The potentials have no explicit long-range electrostatics. PET-MAD's energies favour large dipoles more than r²SCAN's do, so it probably exaggerates differences between layers. The slab's free faces can set its gap. The melt's height is fixed by an assumed volume for each oxide, which the added thickness mostly repeats.", "note": "This is one small glass. Its step scatters from glass to glass by 0.6 to 1.2 V, depending on the layer, so only the mean of many is a prediction. A state's shares are as the DFT code divides it among the atoms, and another division would give other shares.", "zero_of_the_shifts": "The blank only adds HfO₂ to HfO₂, which should shift nothing, yet its vacuum step lies 0.41 ± 0.05 V from that of the stack with no layer, for an unknown cause. So the zero of these shifts is unsure by about that much, and those from the blank were mostly more negative than the measured ones. This layer's mean shift is negative from the blank and positive from the stack with no layer, so the calculation doesn't show which way it moves a threshold.", "threshold_shift_of_all_cells_V": {"mean": -0.185, "standard_error": 0.071, "cells": 127, "mean_from_the_stack_with_no_layer": 0.226}, "r2SCAN": {"vacuum_step_hafnia_less_silica_eV": -0.899, "slab_gap_eV": 2.765, "highest_filled_state_shares": {"O": 0.95, "Si": 0.0, "Hf": 0.05, "In": 0.0, "Nb": 0.0}, "lowest_empty_state_shares": {"O": 0.32, "Si": 0.0, "Hf": 0.03, "In": 0.01, "Nb": 0.64}, "threshold_shift_V": -0.932, "largest_force_left_eV_per_angstrom": 0.069, "dopants": {"In": {"effective_coordination_number": 4.74, "oxygen_bond_angstrom": 2.106, "share_of_its_oxygens_on_Si": 0.4, "share_of_its_oxygens_on_Hf": 0.28}, "Nb": {"effective_coordination_number": 4.85, "oxygen_bond_angstrom": 1.936, "share_of_its_oxygens_on_Si": 0.31, "share_of_its_oxygens_on_Hf": 0.46}}, "Si_O_Si_bridges": 42, "oxygens_on_one_Si": 13, "O_O_bonds": 0}, "structure_from_the_learned_potentials": {"cell_angstrom": [10.5, 10.5, 31.0], "elements": "O Si O Si O O O Si Si Si Si O O O O O O O Si O O O O O O O O Si Si O O O Si Si Si Si O O O O O Si O Si Si O O Si O O O Si Si Si O O Si O O O O O O O O O O Si Si O O Si O O O Hf Hf O O O O Hf Hf O O Hf O O O Hf Hf O Hf O O O O O O Hf Hf Hf O Hf Hf O O O O O O O O O Hf Hf Hf O O O O Hf Hf O O O Hf O O Hf O Hf Hf O Hf O O O O Hf O O O O O In Nb In O O O O O O O O O In O O O In In O Nb O O Nb O O O O In O Nb O Nb O O Nb", "tags": "000111001000100001110011001000101100001100001110000111111100111110111110122111221122221221111121112222111211111111122221222222111121212122122222111111111111111111111111111111111111", "positions_angstrom": [[5.39, 8.342, 5.943], [2.246, 3.444, 6.027], [2.34, 6.485, 8.011], [3.667, 8.314, 11.095], [9.121, 5.247, 10.788], [5.761, 6.26, 13.207], [1.194, 2.421, 5.309], [0.856, 8.887, 6.525], [7.895, 4.361, 10.194], [4.861, 2.137, 6.641], [2.404, 6.354, 6.382], [0.125, 1.775, 7.634], [9.48, 9.388, 10.83], [1.341, 10.381, 6.088], [5.27, 7.155, 8.258], [6.27, 3.005, 6.653], [5.158, 4.375, 8.502], [3.536, 3.58, 10.393], [2.193, 3.071, 11.154], [5.417, 3.731, 13.66], [3.773, 2.955, 5.734], [7.704, 4.504, 8.537], [7.987, 9.704, 13.047], [7.15, 1.687, 17.841], [3.962, 6.274, 6.013], [1.108, 8.76, 8.123], [2.552, 8.284, 9.987], [6.443, 4.4, 7.506], [5.823, 9.786, 6.556], [7.312, 9.922, 5.968], [7.374, 0.276, 10.309], [1.628, 7.661, 5.787], [6.454, 4.809, 12.915], [7.179, 1.755, 10.883], [0.986, 2.712, 8.614], [5.941, 8.342, 9.114], [6.418, 5.698, 6.514], [5.719, 9.681, 8.185], [3.354, 9.542, 12.121], [10.155, 8.258, 13.354], [4.353, 1.982, 8.192], [0.433, 1.247, 6.131], [5.031, 0.62, 6.083], [8.786, 10.09, 6.52], [9.531, 9.555, 12.49], [5.157, 8.501, 10.509], [3.568, 6.913, 11.887], [1.553, 7.498, 9.024], [9.752, 8.802, 6.257], [9.444, 0.815, 5.668], [1.853, 4.984, 5.692], [4.683, 3.693, 15.144], [0.163, 5.083, 10.346], [4.191, 6.632, 13.351], [7.517, 1.716, 12.505], [1.251, 4.466, 11.43], [6.981, 0.398, 13.502], [5.755, 2.301, 10.346], [0.121, 3.906, 9.261], [8.699, 10.322, 8.136], [7.54, 8.295, 9.406], [6.662, 4.676, 11.264], [5.475, 0.463, 12.832], [0.544, 6.58, 9.864], [1.561, 2.062, 10.006], [2.088, 3.343, 7.626], [10.381, 0.334, 12.92], [8.372, 9.698, 9.639], [4.685, 3.061, 9.382], [8.291, 2.791, 10.345], [7.876, 4.699, 13.634], [5.295, 6.881, 6.656], [4.996, 2.175, 15.795], [7.794, 0.483, 25.687], [7.465, 9.233, 23.874], [4.824, 5.916, 21.605], [7.836, 0.293, 19.306], [0.847, 7.215, 21.99], [10.234, 0.488, 25.636], [4.937, 9.239, 23.677], [3.156, 5.482, 20.647], [2.135, 3.996, 19.653], [1.103, 3.983, 24.162], [2.543, 3.981, 25.689], [4.984, 7.487, 25.636], [8.939, 5.733, 25.262], [0.806, 5.858, 19.731], [7.793, 3.983, 25.691], [2.216, 2.233, 23.874], [10.089, 2.255, 21.58], [7.388, 7.564, 19.715], [3.817, 0.26, 20.944], [7.339, 4.057, 20.379], [6.02, 0.417, 22.129], [2.544, 0.482, 25.688], [6.36, 2.31, 20.147], [0.12, 3.167, 13.927], [1.018, 0.823, 21.974], [7.466, 2.234, 23.875], [3.688, 5.732, 25.263], [3.689, 9.231, 25.262], [6.353, 3.984, 24.164], [3.204, 2.677, 20.752], [10.155, 5.626, 21.548], [0.169, 9.202, 18.239], [2.216, 9.233, 23.874], [0.884, 4.026, 21.832], [3.064, 2.764, 18.155], [9.094, 2.983, 16.292], [8.779, 3.884, 21.768], [0.748, 2.33, 19.752], [5.864, 4.054, 22.002], [4.041, 8.258, 19.755], [1.842, 7.802, 18.164], [4.972, 2.039, 21.53], [1.102, 0.483, 24.163], [8.939, 2.233, 25.264], [10.234, 3.988, 25.633], [10.188, 2.24, 23.678], [6.245, 7.437, 21.768], [7.794, 7.483, 25.688], [1.103, 7.483, 24.16], [8.939, 9.233, 25.263], [2.543, 7.481, 25.686], [10.187, 9.242, 23.677], [10.187, 5.742, 23.677], [4.989, 9.175, 21.484], [8.762, 1.036, 20.839], [3.61, 7.606, 22.01], [2.196, 7.449, 20.491], [2.216, 5.731, 23.874], [2.015, 0.706, 20.245], [6.353, 7.483, 24.162], [6.876, 6.944, 17.945], [6.352, 0.482, 24.162], [3.337, 5.511, 14.074], [7.466, 5.732, 23.876], [10.234, 7.488, 25.633], [0.674, 4.138, 17.822], [3.688, 2.232, 25.264], [4.938, 2.238, 23.68], [4.983, 3.987, 25.635], [4.984, 0.484, 25.634], [4.937, 5.741, 23.679], [6.476, 9.418, 20.005], [1.215, 1.353, 14.007], [3.009, 1.688, 16.721], [6.527, 8.08, 16.17], [2.958, 0.329, 14.764], [0.808, 6.105, 15.545], [6.0, 9.809, 14.846], [1.197, 1.72, 16.225], [1.202, 9.301, 20.079], [8.297, 7.508, 15.308], [8.474, 6.077, 20.504], [8.781, 3.415, 19.036], [3.045, 3.335, 15.325], [3.613, 9.056, 17.916], [4.587, 7.672, 16.764], [5.868, 5.488, 19.808], [4.117, 8.044, 14.167], [1.659, 4.444, 14.108], [8.612, 2.953, 14.238], [2.859, 5.416, 18.042], [4.215, 9.89, 13.773], [4.523, 0.287, 17.175], [0.132, 9.229, 16.081], [9.908, 2.594, 17.82], [5.307, 4.764, 16.151], [10.052, 7.219, 17.51], [9.706, 0.641, 18.19], [2.4, 2.485, 12.625], [4.945, 5.873, 17.827], [7.114, 9.772, 17.288], [10.073, 7.719, 15.213], [7.471, 1.253, 14.871], [6.328, 0.809, 16.511], [2.134, 0.125, 18.119], [8.899, 8.901, 19.29], [1.045, 6.033, 17.568]]}, "structure_after_r2SCAN": {"cell_angstrom": [10.5, 10.5, 31.0], "elements": "O Si O Si O O O Si Si Si Si O O O O O O O Si O O O O O O O O Si Si O O O Si Si Si Si O O O O O Si O Si Si O O Si O O O Si Si Si O O Si O O O O O O O O O O Si Si O O Si O O O Hf Hf O O O O Hf Hf O O Hf O O O Hf Hf O Hf O O O O O O Hf Hf Hf O Hf Hf O O O O O O O O O Hf Hf Hf O O O O Hf Hf O O O Hf O O Hf O Hf Hf O Hf O O O O Hf O O O O O In Nb In O O O O O O O O O In O O O In In O Nb O O Nb O O O O In O Nb O Nb O O Nb", "tags": "000111001000100001110011001000101100001100001110000111111100111110111110122111221122221221111121112222111211111111122221222222111121212122122222111111111111111111111111111111111111", "positions_angstrom": [[5.39, 8.342, 5.943], [2.246, 3.444, 6.027], [2.34, 6.485, 8.011], [3.686, 8.274, 11.052], [9.136, 5.236, 10.787], [5.776, 6.235, 13.195], [1.194, 2.421, 5.309], [0.856, 8.887, 6.525], [7.911, 4.36, 10.177], [4.861, 2.137, 6.641], [2.404, 6.354, 6.382], [0.125, 1.775, 7.634], [9.561, 9.317, 10.68], [1.341, 10.381, 6.088], [5.27, 7.155, 8.258], [6.27, 3.005, 6.653], [5.158, 4.375, 8.502], [3.554, 3.569, 10.372], [2.216, 3.044, 11.112], [5.384, 3.654, 13.434], [3.773, 2.955, 5.734], [7.704, 4.504, 8.537], [8.05, 9.558, 12.849], [7.236, 1.532, 17.582], [3.962, 6.274, 6.013], [1.108, 8.76, 8.123], [2.597, 8.276, 9.926], [6.443, 4.4, 7.506], [5.823, 9.786, 6.556], [7.312, 9.922, 5.968], [7.397, 0.239, 10.255], [1.628, 7.661, 5.787], [6.441, 4.782, 12.828], [7.21, 1.722, 10.813], [0.986, 2.712, 8.614], [5.941, 8.342, 9.114], [6.418, 5.698, 6.514], [5.719, 9.681, 8.185], [3.338, 9.527, 12.026], [10.27, 8.133, 13.113], [4.353, 1.982, 8.192], [0.433, 1.247, 6.131], [5.031, 0.62, 6.083], [8.786, 10.09, 6.52], [9.604, 9.44, 12.335], [5.191, 8.482, 10.521], [3.59, 6.864, 11.82], [1.553, 7.498, 9.024], [9.752, 8.802, 6.257], [9.444, 0.815, 5.668], [1.853, 4.984, 5.692], [4.718, 3.513, 14.94], [0.179, 5.079, 10.35], [4.192, 6.591, 13.301], [7.568, 1.616, 12.412], [1.284, 4.449, 11.414], [7.026, 0.221, 13.344], [5.791, 2.295, 10.304], [0.121, 3.906, 9.261], [8.699, 10.322, 8.136], [7.542, 8.262, 9.364], [6.651, 4.712, 11.178], [5.529, 0.37, 12.641], [0.565, 6.578, 9.884], [1.567, 2.042, 9.982], [2.088, 3.343, 7.626], [10.398, 0.251, 12.766], [8.387, 9.652, 9.594], [4.705, 3.055, 9.372], [8.314, 2.791, 10.324], [7.857, 4.621, 13.537], [5.295, 6.881, 6.656], [5.027, 1.95, 15.481], [7.957, 0.248, 25.312], [7.628, 8.998, 23.499], [4.982, 5.686, 21.243], [7.96, 0.123, 19.031], [0.995, 6.994, 21.641], [10.397, 0.253, 25.261], [5.1, 9.004, 23.302], [3.295, 5.26, 20.324], [2.258, 3.786, 19.373], [1.266, 3.748, 23.787], [2.706, 3.747, 25.314], [5.147, 7.253, 25.261], [9.102, 5.498, 24.887], [0.934, 5.692, 19.396], [7.956, 3.748, 25.316], [2.379, 1.998, 23.5], [10.235, 2.025, 21.201], [7.556, 7.365, 19.39], [4.009, 0.03, 20.523], [7.528, 3.832, 20.039], [6.174, 0.179, 21.763], [2.706, 0.247, 25.314], [6.581, 2.042, 19.852], [0.12, 3.072, 13.733], [1.187, 0.604, 21.614], [7.629, 2.0, 23.5], [3.851, 5.498, 24.888], [3.852, 8.997, 24.887], [6.516, 3.75, 23.789], [3.357, 2.45, 20.434], [10.293, 5.407, 21.198], [0.274, 9.011, 17.913], [2.378, 8.998, 23.499], [1.046, 3.814, 21.406], [3.258, 2.582, 17.894], [9.149, 2.822, 16.059], [8.936, 3.661, 21.456], [0.915, 2.073, 19.395], [6.027, 3.82, 21.638], [4.22, 7.972, 19.384], [1.97, 7.622, 17.777], [5.137, 1.808, 21.175], [1.265, 0.248, 23.788], [9.102, 1.999, 24.889], [10.397, 3.754, 25.258], [10.351, 2.005, 23.303], [6.405, 7.21, 21.403], [7.957, 7.248, 25.313], [1.266, 7.248, 23.786], [9.102, 8.998, 24.888], [2.706, 7.247, 25.312], [10.35, 9.007, 23.302], [10.35, 5.507, 23.302], [5.151, 8.952, 21.121], [8.936, 0.733, 20.582], [3.766, 7.388, 21.657], [2.349, 7.236, 20.163], [2.379, 5.497, 23.499], [2.184, 0.486, 19.907], [6.516, 7.248, 23.788], [7.025, 6.754, 17.635], [6.515, 0.248, 23.787], [3.366, 5.451, 14.006], [7.629, 5.497, 23.501], [10.397, 7.253, 25.258], [0.809, 3.955, 17.541], [3.851, 1.997, 24.889], [5.101, 2.004, 23.305], [5.146, 3.752, 25.26], [5.147, 0.25, 25.26], [5.1, 5.507, 23.304], [6.618, 9.203, 19.655], [1.176, 1.268, 13.902], [3.101, 1.494, 16.487], [6.657, 7.889, 15.877], [2.929, 0.272, 14.602], [0.862, 5.915, 15.254], [6.087, 9.653, 14.569], [1.201, 1.634, 16.094], [1.377, 9.078, 19.728], [8.411, 7.343, 15.008], [8.624, 5.831, 20.141], [8.994, 3.106, 18.803], [3.085, 3.196, 15.151], [3.733, 8.828, 17.582], [4.729, 7.442, 16.444], [6.023, 5.241, 19.469], [4.079, 8.04, 14.041], [1.704, 4.326, 13.919], [8.614, 2.843, 14.023], [2.981, 5.244, 17.74], [4.244, 9.87, 13.635], [4.605, 0.084, 16.884], [0.246, 9.094, 15.781], [10.106, 2.349, 17.472], [5.44, 4.5, 15.96], [10.173, 7.053, 17.185], [9.801, 0.417, 17.874], [2.427, 2.44, 12.567], [5.071, 5.693, 17.567], [7.22, 9.596, 16.997], [10.184, 7.548, 14.964], [7.57, 1.07, 14.699], [6.424, 0.64, 16.277], [2.261, -0.05, 17.776], [9.037, 8.699, 18.982], [1.173, 5.838, 17.288]]}, "run_times": ["melt and quench of 2 cells with the learned potential PET-MAD, 64 runs (180 atoms): 2,372 to 5,645 s each on 4 vCPUs (AMD EPYC, Intel Xeon).", "r²SCAN relaxation, 128 runs (180 atoms): 135 to 1,018 s each on 16 vCPUs (AMD EPYC, Intel Xeon).", "HSE06 single point, 4 runs (180 atoms): 771 to 895 s each on 16 vCPUs (AMD EPYC)."]}